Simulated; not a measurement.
{"formula": "MnN", "space_group": "Fm-3m", "property": "dilute substitutional solute", "of": {"solute": "Mo"}, "method": {"name": "r²SCAN supercell, relaxed in a fixed cell and corrected for its strain", "program": "dft", "known_error": "In pure non-magnetic metals, plain r²SCAN missed 22 measured heats of solution by 0.13 eV on average and up to 0.5, 32 changes of volume by 0.6 Å³ and up to 3.8, with transition metals' the worst, and 18 bindings with a vacancy by 0.07 eV and up to 0.2, and all three heats at saturation were 0.3 to 0.7 eV too high; no compound was checked; no magnet was checked in this functional."}, "notes": ["One atom of Mo took the place of one of Mn or N in an antiferromagnetic supercell of 72 atoms that repeats every 9.3 Å, and the atoms were relaxed in the fixed cell. Each of two unlike sites was calculated.", "The remaining notes are on the crystal's structure and ground state.", "r²SCAN can give a metal moments that are too large, or that the real one lacks, and can choose the wrong order.", "r²SCAN's large moments on Mn made several metals' volumes over 5% too large in our tests."], "caution": "Some of these results are doubtful; see the notes after them.", "structure": {"cell": {"a": 4.188}, "sites": [["Mn", "4a", 0, 0, 0], ["N", "4b", 0.5, 0.5, 0.5]], "relaxed_in": "r²SCAN", "starting_structure": "a calculated one from the Materials Project"}, "values": {"replaces": "Mn", "heat_of_solution_from_its_element_eV": 0.48, "chemical_potential_of_the_replaced_atom_for_that_heat_from_its_element_eV": -0.57, "heat_of_solution_at_saturation_eV": 1.29, "change_of_volume_Å3_per_solute_atom": 2.7, "solute_moment_μB": 0.7}, "ground_state": {"method": "r²SCAN", "program": "dft", "energy_above_hull_meV_per_atom": 0, "magnetic_order": "antiferromagnetic"}, "notes_on_the_results": {"notes": ["Its heat of solution on Mn is 0.48 eV, counted from bcc Mo (space group Im-3m). By these energies the host can't form from its gas at 1000 K and 1 bar, so that is in the growth that needs the least of it, with a chemical potential, counted from the element at 0 K, of −0.57 eV for Mn, in equilibrium with solid Mn₃N₂ from the Materials Project. The heat would be 5.79 eV on N. At saturation the heat on Mn is 1.29 eV, with chemical potentials, counted from the elements at 0 K, of −0.81 eV for Mo and −0.57 eV for Mn, in equilibrium with solid Mn₃N₂ from the Materials Project and solid MnMoN₂ from our own calculations. That heat depends on how stable solid MnMoN₂ really is, for which only a predicted structure was used. The higher the heat at saturation, the less dissolves.", "With the Mo on Mn, relaxing moves the nearest atoms: 6 N by 0.05 Å outwards on average. The Mo stays on the site, and as nearest neighbours has 6 N at 2.14 Å. By the cell's stress and the host's bulk modulus, each atom of Mo would swell the crystal by 2.7 Å³, or 29% of a mean atom's volume. The Mo has a moment of 0.70 μB. A real solute's may fluctuate or be screened, which this calculation can't show, and its size and heat depend on it. The cell has a net moment of 2.22 μB, against the solute's.", "On N the Mo would change the volume by +18.4 Å³, ends 1.23 Å off the site, has next to no moment, and has 5 N at 2.05 to 2.28 Å and 2 Mn at 2.28 Å.", "No site between the atoms was calculated. Each cell was relaxed again after the Mo had been pushed 0.3 Å off its place, so that no symmetry could hold it. That lowered the cell's energy by 2.02 eV for the lone Mo on N, and the results above are for that form. A lower form may still have been missed. Zero-point motion and the entropy of vibrations are left out.", "The remaining notes are on the crystal's structure and ground state.", "In its magnetic order, a distortion strains the crystal by up to 1.0%, which is averaged out in the structure that is given."]}, "run_times": {"this_property": ["Choice of a supercell: 3 s on 16 vCPUs (AMD EPYC).", "r²SCAN single point (4 atoms, 4,320 k-points, spin-polarised): 32 s on 16 vCPUs (AMD EPYC).", "r²SCAN single point, 2 runs (4 atoms, 4,320 k-points, spin-polarised): 4 s each on one H100 GPU.", "r²SCAN single point, 9 runs (72 atoms, spin-polarised): from 54 s (3×3×3 k-mesh) to 9.0 min (240 k-points) on 16 vCPUs (AMD EPYC), summing to 28 min.", "r²SCAN relaxation in a fixed cell, 7 runs (72 atoms, 3×3×3 k-mesh, spin-polarised): from 60 s (4 steps) to 5.8 min (14 steps) on 16 vCPUs (AMD EPYC), summing to 16 min.", "Together these used 12 vCPU-hours and 8 s of an H100.", "Its runs, timed or not, include those on the perfect crystal, but not any shared ones behind its elements' energies and its competing phases."]}}